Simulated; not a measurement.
{"formula": "MoS2", "space_group": "P6_3/mmc", "property": "point defect", "of": {"defect": "K on Mo's site"}, "method": {"name": "HSE06 supercell at one k-point, with the atoms relaxed from where r²SCAN+rVV10 left them after a search in PBEsol, and corrected for its size, with r²SCAN+rVV10's changes of energy in a larger supercell of 114 atoms", "program": "VASP 6.6.1, with our DFT code for the band gap and the permittivities, and pydefect 0.10.1 for the correction", "known_error": "This sort of defect wasn't checked systematically, but donors' levels deeper than 0.1 eV were 0.3 eV from measured ones on average, and anion vacancies' 0.5 eV; those tests had no larger supercell and no relaxation in the hybrid. This method failed a later check on impurities of many sorts, though it would have passed without the cases in Ge. It missed 11 of 52 measured levels, and we allowed at most a fifth. With each missed one put at a band edge, it was off by 17% of the gap on average, and a guess of mid-gap by 24%. That leaves out 54 more, which it hadn't settled or hadn't been run for. Of the 33 in hosts other than Ge it missed 2, and was off by 9%, against that guess's 24%."}, "notes": ["Charges from +1 to −3 were calculated, in a supercell of 54 atoms whose images lie 9.5 Å apart. There, at one mean-value k-point, away from Γ, VASP relaxed 24 defect structures with PBEsol, and then, with r²SCAN+rVV10, the best at each charge that the defect held. A relaxation stops, often at its first step in the second functional, once it is predicted to gain under 4 meV more in the first or 8 meV in the second, and that gain is counted. One that runs out of steps may have up to 50 meV left. The size correction (after Kumagai and Oba) uses a static permittivity of 5.8 to 14.8 by axis."], "caution": "Some of these results are doubtful; see the notes after them.", "structure": {"cell": {"a": 3.173, "c": 12.435}, "sites": [["Mo", "2c", "1/3", "2/3", 0.25], ["S", "4f", "1/3", "2/3", 0.6249]], "relaxed_in": "r²SCAN+rVV10", "starting_structure": "a measured one from the Crystallography Open Database"}, "values": {"host_band_gap_eV": 1.45, "stable_charges": [0, -1, -2], "transition_levels": [{"charges": "0/-1", "above_valence_band_eV": 0.36, "below_conduction_band_eV": 1.09}, {"charges": "-1/-2", "above_valence_band_eV": 0.7, "below_conduction_band_eV": 0.75}], "capture_of_a_carrier": {"charge_before": -1, "captures": "electron", "zero_phonon_line_eV": 0.75, "relaxation_energy_eV": 0.19, "mean_phonon_energy_meV": 22, "huang_rhys_factor": 8.9, "classical_barrier_to_nonradiative_capture_eV": 0.41, "emission_peak_if_radiative_eV": 0.56, "emission_width_at_300_K_eV": 0.24}}, "ground_state": {"method": "r²SCAN+rVV10", "program": "our DFT code", "energy_above_hull_meV_per_atom": 0, "magnetic_order": "none"}, "notes_on_the_results": {"notes": ["VASP then relaxed the perfect cell and five of the defect's structures in HSE06, on the same lattice but without dispersion forces. The perfect cell's atoms moved by up to 0.02 Å, which gained 0.19 eV, and the defect's structures were given the same moves beforehand. The valence-band top is the perfect cell's highest level, moved by r²SCAN's step from its k-point to the true top. The gap of 1.45 eV is HSE06's by our DFT code on r²SCAN's structure, less the 0.02 eV by which relaxing narrowed it at the cell's k-point.", "With r²SCAN+rVV10, VASP also relaxed the states that are stable or nearly so in a larger supercell, of 114 atoms whose images lie 13.8 Å apart, and corrected them likewise. That changed their energies by −0.50 eV at +1, −0.61 eV at 0, −0.55 eV at −1, −0.73 eV at −2 and −0.79 eV at −3. HSE06 wasn't run in that cell, and its energies at those charges are given the same changes. A still larger cell might move a level by up to as much again, either way.", "As the Fermi level rises through the gap, the defect's charge goes from 0 to −1, then −2. (0/−1) lies 0.36 eV above the valence-band top and 1.09 eV below the conduction-band bottom. (−1/−2) lies 0.70 eV above the valence-band top and 0.75 eV below the conduction-band bottom. No positive state was found to be stable in the gap (though the crossing (+1/0) lies only 0.33 eV inside the valence band).", "Counting from the valence-band top, the study from r²SCAN+rVV10's energies, in HSE06's gap of 1.47 eV on r²SCAN's structure, has (0/−1) at 0.39 eV; (−1/−2) at 0.68 eV; (−2/−3) at 1.40 eV.", "At a charge of −2, with one unpaired electron and 85% of the atoms' spin on six Mo, it has 6 S at 2.70 Å and 6 Mo at 3.22 to 3.28 Å, where Mo had 6 S at 2.39 Å and 6 Mo at 3.17 Å. At a charge of −1, it has 6 S at 2.63 to 2.84 Å, where Mo had 6 S at 2.39 Å, and lies 0.4 Å off the site. At a charge of 0, with one unpaired electron and 56% of the atoms' spin on three Mo, it has 6 S at 2.62 to 2.94 Å, where Mo had 6 S at 2.39 Å, and lies 0.7 Å off the site.", "The defect's own relaxation in HSE06 gained 0.02 eV at +1, 0.02 eV at 0, 0.02 eV at −1, 0.02 eV at −2 and 0.02 eV at −3.", "At a charge of −1 the defect can capture an electron from the conduction-band bottom, which frees 0.75 eV. The atoms then move, by 4.2 amu^½ Å in mass-weighted distance, and give 0.19 eV to phonons, so the emission peaks at 0.56 eV. By the forces that set off that motion, the phonons' mean energy is 22 meV, and so the Huang–Rhys factor is 8.9. That makes the band 0.15 eV wide at half its height in the cold, and 0.24 eV at 300 K. The two states' parabolas cross 0.41 eV up, which is the classical barrier to capture without light. Any error in HSE06's gap passes into these energies. Stiff modes rule the phonons' mean energy, so the Huang–Rhys factor is a lower bound. In our one test, HSE06 put the emission of C in GaN 0.6 eV too low.", "Not every starting structure settled in the search for a distortion that traps a hole at a charge of −3, so a lower state at a charge of −2 may have been missed.", "This K has no valence electron left to give once the defect's charge is −3, so at −1 the further holes are on the host's atoms. At a charge of +1, 0, −1 and −2 the larger supercell changed the energy by far more than is usual, so the two cells may have relaxed to different structures, and the energies and levels there are less sure. Only the nearest neighbours are listed, so longer bonds may be left out.", "In r²SCAN another spin lay about as low at a charge of −1. The hybrid wasn't run with that spin, so such a charge may be more stable than it seems here.", "The functionals r²SCAN+rVV10, HSE06 and DD-RSH-CAM agree that this defect can turn negative (an acceptor level), but not on its charges: in r²SCAN+rVV10 it is stable at a charge of 0, −1, −2 and −3; in HSE06 and DD-RSH-CAM at 0, −1 and −2. A level counts here however deep it is, and needn't dope the crystal. Further charges may be stable in r²SCAN+rVV10. Of the levels that can be compared, (0/−1) differs most: r²SCAN+rVV10, HSE06 and DD-RSH-CAM put it 27%, 25% and 27% of the way up their gaps, and differ by 2% of the gap. These results aren't independent: each hybrid starts from r²SCAN+rVV10's structures and spins and tries no other charge, and r²SCAN+rVV10 takes HSE06's band edges.", "Across a series of dopants on Mo's site in this crystal, r²SCAN+rVV10, HSE06 and DD-RSH-CAM agree on the trend of the levels that all three give as values. Among 20 dopants, 224 pairs of those levels have the same charges and lie at least 5% of the gap apart in some functional, and all three put 224 of these pairs in the same order. That leaves out any level that one of them doesn't settle, on which they may agree less. On whether a dopant can turn positive, negative, both or neither anywhere in the gap, they agree for 19 of the 20 whose stable charges all three give.", "The remaining notes are on the crystal's structure and ground state.", "At its size, the gap in r²SCAN+rVV10 is typically 20 to 40% too narrow, by our tests, and can be under half the real one."]}, "run_times": {"this_property": ["Our DFT code, r²SCAN single point, 2 runs (6 atoms): 4 s (98 k-points) and 9 s (432 k-points) on 4 vCPUs (Intel Xeon).", "Our DFT code, r²SCAN single point with band energies, 4 runs (6 atoms): from 7 s (98 k-points, bands at 8 k-points) to 11 s (98 k-points, bands at 79 k-points) on 4 vCPUs (Intel Xeon), summing to 34 s.", "Our DFT code, HSE06 single point with band energies (6 atoms, 243 k-points, bands at 4 k-points): 47 s on 16 vCPUs (Intel Xeon).", "Our DFT code, r²SCAN DFPT Γ-point phonons, permittivity and Born charges with their ground state (6 atoms, 243 k-points, further k-points of its own for the field's response): 12 s on 16 vCPUs (Intel Xeon).", "pydefect, finite-size charge corrections, 35 runs: 2 to 3 s each on 4 vCPUs, summing to 74 s.", "Its runs, timed or not, include those on the perfect crystal, and the semilocal search for the defect's structures."]}}